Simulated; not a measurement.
{"formula": "ScHf", "space_group": "P-6m2", "property": "orbital make-up of the electronic states", "method": {"name": "r²SCAN, with Löwdin's projections of the states", "program": "our DFT code", "known_error": "In our tests on 61 crystals, our DFT code and VASP agreed within 0.05 eV on a centre and 1 point on a share nine times in ten, but another choice of orbitals often changes a share by 10 to 60% of itself, and typically moves a centre by 0.1 eV, or by 0.3 for an early metal's d and 0.7 for a metal's p."}, "notes": ["Our DFT code projects the states on free atoms' orbitals, made orthogonal by Löwdin's method, and our own script averages over energy, so counts and shares are approximate.", "A shell's centre is the mean energy of the middle 80% of its filled states, over all its element's atoms, and its marks are the means around their 10% and 90% points. Its count includes its share of the bonds, so a formally empty shell has one too.", "Energies are from the Fermi level, and states are counted down to −17 eV. A shell may have gaps between its marks, so its centre is a mean and needn't be a level. Weight in a distant band can pull a mark far out, and the centre too.", "Densities of states are of both spins, and are converged to about 5%, except beside narrow peaks and in dips. Those at the Fermi level are averaged over about 0.1 eV, so beside a steep edge they take in its tail.", "The rest of the states lies in shells that aren't named, such as most elements' outer s, or in no orbital, as between the atoms. Most metals' empty p shells aren't projected on, so their neighbours' counts and shares take in part of that weight.", "The d shell of Sc is wide enough to take in part of the neighbours' states, so its weight in the filled states and at the Fermi level can be too high.", "These states are calculated without spin–orbit coupling, which would split Hf 5d."], "caution": "The crystal's structure or ground state is in some doubt; see the notes after the results.", "structure": {"cell": {"a": 3.24, "c": 5.101}, "sites": [["Sc", "1a", 0, 0, 0], ["Hf", "1d", "1/3", "2/3", 0.5]], "relaxed_in": "r²SCAN", "starting_structure": "a calculated one from the Materials Project"}, "values": {"filled_shells": {"Sc 3d": {"electrons_per_atom": 1.9, "centre_eV": -1.01, "lower_mark_eV": -2.5, "upper_mark_eV": -0.2}, "Hf 5d": {"electrons_per_atom": 3.1, "centre_eV": -1.21, "lower_mark_eV": -2.6, "upper_mark_eV": -0.3}}, "states_at_the_fermi_level_per_eV_per_atom": 1.12, "mean_states_per_eV_per_atom_in_ranges_from_the_fermi_level": {"−1.5 to 0 eV": 1.24, "−0.3 to 0 eV": 1.3, "0 to 0.3 eV": 0.98, "0 to 1.5 eV": 1.22}, "shares_at_the_fermi_level_percent": {"Hf 5d": 46, "Sc 3d": 40, "the rest": 14}, "states_at_the_fermi_level_per_eV_per_atom_of_its_element": {"Sc 3d": 0.89, "Hf 5d": 1.03}}, "ground_state": {"method": "r²SCAN", "program": "our DFT code", "energy_above_hull_meV_per_atom": 39, "magnetic_order": "ferromagnetic", "kind_of_order_is_decided_in_this_method": false}, "notes_on_the_results": {"notes": ["Within 1.5 eV of the Fermi level the density of states, per eV and atom and averaged over about 0.1 eV, is highest (1.92) at +1.40 eV. Within 1.5 eV of the Fermi level it is lowest (0.61) at +0.45 eV.", "The remaining notes are on the crystal's structure and ground state.", "The magnetic order is undecided, since the lowest states are too close to rank with confidence. DFT often gives a metal weak moments that the real one lacks, so this one's may not be real."]}, "run_times": {"this_property": ["Our DFT code, r²SCAN single point with density of states (2 atoms, 1,183 k-points, 6,877-point k-mesh for the density of states, spin-polarised): 75 s on 4 vCPUs (Intel Xeon)."]}}